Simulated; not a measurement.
{"formula": "LaYO2Se", "space_group": "P2_1/m", "property": "electronic permittivity and Born charges", "method": {"name": "HSE06 perturbation theory, with the ions held, on the structure from r²SCAN", "program": "dft", "known_error": "In our tests of HSE06 on 19 crystals without moments, the electronic permittivity was typically 2% from the measured one, and at worst 35% too low."}, "notes": ["The indices and the reflectance, at normal incidence, hold well below the gap and above the vibrations, and the polarisability is by Clausius and Mossotti's relation. A single permittivity is a mean over directions, and the single index and the reflectance follow from the mean electronic permittivity. The principal indices are listed lowest first, and the birefringence is their spread.", "Tensors have x along a and y in the plane of a and b, and a Born tensor is that of the atom at its site's listed position, with a row for each direction of the field. An element's sites are numbered in the structure's order.", "The structure's stability wasn't tested in HSE06.", "The remaining notes are on the crystal's structure and ground state.", "The gap in r²SCAN is typically 20 to 30% too narrow, by our tests."], "caution": "Some of these results are doubtful; see the notes after them.", "values": {"electronic_permittivity": 4.75, "refractive_index": 2.18, "principal_refractive_indices": [2.128, 2.172, 2.235], "birefringence": 0.106, "reflectance_below_the_gap": 0.138, "electronic_polarisability_Å3_per_formula_unit": 13.5, "electronic_permittivity_tensor": [[4.57, 0, -0.13], [0, 4.72, 0], [-0.13, 0, 4.96]], "born_charges_e": [{"site": "La", "mean": 4.05, "tensor": [[3.9, 0, -0.07], [0, 4.16, 0], [0.01, 0, 4.1]]}, {"site": "Y", "mean": 3.81, "tensor": [[3.51, 0, -0.2], [0, 3.74, 0], [-0.3, 0, 4.19]]}, {"site": "O1", "mean": -2.89, "tensor": [[-2.63, 0, -0.11], [0, -3.19, 0], [-0.15, 0, -2.84]]}, {"site": "O2", "mean": -2.65, "tensor": [[-2.56, 0, 0.26], [0, -2.62, 0], [0.33, 0, -2.77]]}, {"site": "Se", "mean": -2.32, "tensor": [[-2.2, 0, 0.12], [0, -2.1, 0], [0.1, 0, -2.67]]}]}, "structure": {"cell": {"a": 6.674, "b": 4.107, "c": 7.815, "beta": 108.38}, "sites": [["La", "2e", 0.1919, 0.25, 0.4282], ["Y", "2e", 0.1709, 0.25, 0.9204], ["O", "2e", 0.9855, 0.25, 0.6299], ["O", "2e", 0.9853, 0.25, 0.1117], ["Se", "2e", 0.549, 0.25, 0.2466]], "relaxed_in": "r²SCAN", "starting_structure": "a calculated one from the Alexandria database"}, "ground_state": {"method": "r²SCAN", "program": "dft", "energy_above_hull_meV_per_atom": 16, "magnetic_order": "none"}, "notes_on_the_results": {"notes": ["Those differ slightly, which adds to the error of any difference between the runs, and can by itself fail a check.", "The field's k-mesh was a little too coarse. So HSE06's response is corrected by two thirds of the change that r²SCAN shows from that mesh to a converged one, since HSE06's electronic permittivity changed by about that share in our tests. Uncorrected, the mean electronic permittivity is 4.64."]}, "run_times": {"this_property": ["HSE06 single point (10 atoms, 12 k-points): 10 s on 16 vCPUs (Intel Xeon).", "HSE06 DFPT permittivity and Born charges with their ground state (10 atoms, 12 k-points): 5.3 min on 16 vCPUs (Intel Xeon).", "r²SCAN DFPT permittivity and Born charges with their ground state (10 atoms, 12 k-points): 38 s on 4 vCPUs (AMD EPYC).", "r²SCAN DFPT permittivity and Born charges with their ground state (10 atoms, 50 k-points, further k-points of its own for the field's response): 30 s on 16 vCPUs (AMD EPYC).", "Together these used 99 vCPU-minutes."]}}